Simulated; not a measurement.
{"material": "amorphous Si₉₅Al₅ oxynitride with 33% N", "nominal_atomic_percent": {"Al": 1.86, "N": 20.76, "O": 42.14, "Si": 35.25}, "how_its_cells_were_made": "The learned potential PET-MAD-S 1.6 cooled 6 melts of about 98 atoms (starting temperature 3700 to 4300 K) at 82 to 96 K/ps, with its pressure corrected to DFT's, to 45% of their starting temperature, and then to 300 K in a few ps. VASP, in r²SCAN+rVV10 without spin, then relaxed each glass's atoms and volume at 0 K. Springs kept the hot anions from pairing. So fast a quench leaves more disorder than a real glass has, and the composition may really crystallise or unmix.", "cell": "Number 4 of 6. One cell's values scatter about the glass's.", "atoms_in_the_cell": {"Al": 2, "N": 20, "O": 41, "Si": 34}, "structure": {"method": "A learned potential's quench, last relaxed in r²SCAN+rVV10 by our DFT code.", "cubic_cell_side_angstrom": 10.774, "positions_angstrom": {"Al": [[8.3, 2.25, 10.75], [10.0, 10.58, 5.44]], "N": [[6.34, 10.01, 5.22], [2.63, 2.16, 7.82], [7.77, 6.23, 1.93], [2.06, 2.92, 5.27], [7.28, 9.37, 2.56], [0.14, 10.71, 2.11], [3.76, 7.19, 0.51], [8.21, 0.47, 0.64], [10.51, 4.95, 1.31], [4.75, 2.02, 1.02], [8.99, 9.31, 6.44], [4.17, 3.01, 3.58], [4.06, 0.37, 9.48], [10.69, 1.42, 6.4], [10.15, 2.12, 0.41], [9.72, 7.82, 2.11], [1.53, 2.48, 2.23], [10.45, 9.67, 10.72], [2.51, 0.68, 3.6], [6.65, 10.58, 7.99]], "O": [[3.5, 9.28, 4.68], [4.66, 6.63, 7.3], [2.84, 0.07, 1.09], [6.3, 1.07, 3.15], [2.21, 8.92, 9.92], [2.94, 5.68, 5.36], [0.64, 9.7, 4.77], [7.39, 2.18, 9.29], [9.85, 3.1, 2.97], [3.24, 4.45, 0.82], [5.47, 2.09, 7.41], [8.6, 8.44, 8.8], [0.75, 4.8, 4.21], [8.04, 1.75, 6.79], [5.45, 5.19, 5.07], [7.54, 8.41, 0.36], [6.25, 3.87, 2.76], [9.29, 5.6, 3.79], [9.53, 3.73, 7.79], [0.97, 6.93, 10.66], [2.44, 2.2, 10.44], [7.83, 3.71, 0.78], [9.26, 3.57, 5.38], [0.95, 4.84, 6.85], [1.18, 0.3, 9.02], [0.32, 8.76, 8.1], [8.68, 0.26, 4.32], [6.77, 6.61, 9.16], [5.55, 10.23, 0.67], [9.17, 6.39, 10.32], [6.63, 8.08, 6.95], [1.61, 8.45, 1.73], [9.8, 6.54, 7.43], [4.35, 5.74, 2.79], [2.33, 0.31, 6.14], [0.28, 4.93, 9.3], [4.46, 3.41, 9.45], [5.65, 5.24, 0.61], [5.17, 8.6, 9.09], [4.29, 9.82, 7.07], [4.07, 4.19, 7.02]], "Si": [[9.53, 6.07, 2.27], [2.52, 2.4, 3.7], [5.04, 10.11, 8.5], [5.77, 7.42, 8.16], [6.92, 1.52, 7.94], [10.0, 4.19, 4.13], [4.18, 5.78, 1.13], [10.46, 5.07, 7.81], [7.32, 9.55, 6.72], [0.01, 3.17, 1.62], [3.72, 3.12, 0.08], [5.38, 2.29, 2.58], [9.66, 8.21, 7.58], [4.18, 2.91, 7.93], [0.8, 9.55, 9.44], [4.74, 9.71, 5.57], [7.23, 10.6, 3.82], [9.95, 0.43, 0.72], [4.28, 0.43, 0.42], [2.29, 7.81, 0.35], [6.94, 4.83, 1.43], [10.68, 5.77, 10.59], [7.11, 10.04, 0.96], [9.44, 2.56, 6.63], [1.62, 1.74, 6.47], [4.32, 5.5, 6.21], [7.99, 7.93, 1.98], [0.12, 9.03, 1.56], [8.02, 7.39, 9.84], [1.68, 0.72, 2.11], [2.13, 10.28, 4.76], [2.51, 1.17, 9.17], [1.72, 4.58, 5.47], [4.93, 4.55, 3.67]]}}, "density": {"method": "The volume that VASP's r²SCAN+rVV10 gave after the learned potential's quench.", "known_error": "It was 4% from the measured density (root mean square) in 45 oxide glasses and dense films.", "g_per_cm3": 2.58}, "thermal_conductivity": {"method": "Calculated by the harmonic theory of Allen and Feldman, in r²SCAN+rVV10 without spin, by our plane-wave PAW DFT code. That relaxed the cell's atoms again at its volume, to 0.003 eV/Å, and found its force constants by perturbation theory, at 500 eV and Γ. They were interpolated to 4×4×4 wavevectors, with the long-ranged forces of the Born charges. A mode's diffusivity sums its couplings to the others by the heat flux, and we gave that sum's delta function a Gaussian's standard deviation of 1.7 meV, which is four spacings of the lower half of the modes. The modes have Bose–Einstein statistics, and the structure is frozen at every temperature. Anharmonicity, the long free paths of sound waves, any electrons' heat and a film's interfaces are left out.", "known_error": "It usually reads low, and it failed its check on films. For about 55 bulk oxide glasses at room temperature, it gave a median 0.8 of the measured value, and 0.65 to 1.1 for eight in ten. About a quarter of those were measured as diffusivities, which we multiplied by our own heat capacities. For 19 oxide and nitride films the median was 0.8 too, but that range was 0.5 to 1.6, and it predicted the changes between one laboratory's films no better than assuming none. In–Zn and In–Ga–Zn oxides read 0.45 to 0.75, and no oxide of Hf or Zr could be checked. Other temperatures are nearly unchecked, and the cold values can be much lower still, as Si₃N₄'s was at 100 K.", "at_300_k_w_per_m_k": 1.0, "along_x_y_and_z_at_300_k_w_per_m_k": [1.04, 1.0, 0.972], "by_temperature_w_per_m_k": {"100 K": 0.418, "150 K": 0.634, "200 K": 0.794, "250 K": 0.913, "300 K": 1.0, "400 K": 1.13, "500 K": 1.2, "600 K": 1.25}}, "dielectric_response": {"method": "Perturbation theory in r²SCAN+rVV10 by our DFT code, on a shifted 2×2×2 mesh, with the ions' part from the harmonic modes at Γ. One soft mode can dominate that part in a cell.", "known_error": "These weren't themselves checked against measurements. In 356 oxide cells both constants were a median 2% above those of a method in VASP, whose static constant erred by about 25% against measured oxides. That one was 1.6 to 1.8 times too high for five of nine films with much La or Zr, and only 0.4 to 0.6 of the four highest measured constants, those of Nb₂O₅, SrTa₂O₆, LaLuO₃ and a bismuth borate.", "electronic_dielectric_constant": 2.77, "static_dielectric_constant": 5.36, "mean_born_charges_e": {"Al": 2.74, "N": -2.09, "O": -1.75, "Si": 3.17}}, "run_times": ["r²SCAN+rVV10 relaxation, perturbation theory with a field and Allen–Feldman sums in our DFT code (97 atoms): 351 s on 16 vCPUs (AMD EPYC)."]}